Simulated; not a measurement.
{"formula": "K2Mn(SO4)F3", "space_group": "P2_1/c", "property": "band gap and magnetic moments under pressure", "method": {"name": "r²SCAN+U (U = 1.7 eV on Mn), from cells of slightly less and more volume with the shape and atoms relaxed, at 0 K", "program": "dft", "known_error": "In our tests of r²SCAN on nine mostly stiff crystals without moments, the gap's dE/d ln V was on average 1.0 eV from the measured one and its dE/dP 7 meV per GPa, though a soft crystal's error per GPa can be many times that, and those tests say nothing of a magnet's slopes."}, "notes": ["The remaining notes are on the crystal's structure and ground state.", "In our tests on oxides, the gap in r²SCAN with a U missed measured ones by 0.5 eV on average, and was about as often too wide as too narrow.", "r²SCAN+U can choose the wrong magnetic order, or give one to a crystal that really has none."], "caution": "Some of these results are doubtful; see the notes after them.", "structure": {"cell": {"a": 7.238, "b": 10.766, "c": 8.488, "beta": 92.47}, "sites": [["K", "4e", 0.1892, 0.1913, 0.3285], ["K", "4e", 0.3053, 0.6914, 0.8264], ["Mn", "2a", 0, 0, 0], ["Mn", "2b", 0.5, 0, 0], ["S", "4e", 0.2505, 0.0009, 0.6871], ["O", "4e", 0.1099, 0.063, 0.7836], ["O", "4e", 0.1673, 0.6, 0.0939], ["O", "4e", 0.3423, 0.0942, 0.5935], ["O", "4e", 0.3926, 0.5605, 0.3004], ["F", "4e", 0.0276, 0.6629, 0.4462], ["F", "4e", 0.2388, 0.4984, 0.6109], ["F", "4e", 0.4769, 0.1629, 0.938]], "relaxed_in": "r²SCAN+U (U = 1.7 eV on Mn)", "starting_structure": "a calculated one from the Materials Project"}, "values": {"gap_slope_with_pressure_meV_per_GPa": -5.6, "gap_slope_with_log_volume_eV": 0.19, "least_direct_gap_slope_with_log_volume_eV": 0.26, "log_moment_slope_with_log_volume": 0.08, "hydrostatic_bulk_modulus_GPa": 33.0}, "ground_state": {"method": "r²SCAN+U", "program": "dft", "energy_above_hull_meV_per_atom": 0, "band_gap_eV": 1.91, "magnetic_order": "ferrimagnetic"}, "notes_on_the_results": {"notes": ["With 2% less and more volume (steps of 0.02 in ln V), and the shape and atoms relaxed, in the same magnetic order, the pressure changes by +0.70 and −0.62 GPa, which is a bulk modulus of 33.0 GPa. Each 1% of volume changes a by 0.34%, b by 0.35% and c by 0.32%, and the angles too.", "The r²SCAN+U gap changes by −3 meV when squeezed and by +4 meV when stretched, so dE/d ln V is 0.19 eV and dE/dP is −5.6 meV per GPa.", "The least direct gap changes by −5 meV when squeezed and by +6 meV when stretched, so its dE/d ln V is 0.26 eV and its dE/dP is −7.7 meV per GPa.", "The integral of the spin density's size, which is 0.38 μB per atom, changes by −0.16% when squeezed and by +0.15% when stretched, so d ln m/d ln V is 0.08.", "A slope of under 1 eV in the volume is within the method's error, so even its sign is unsure.", "The remaining notes are on the crystal's structure and ground state.", "Its opposed Mn moments are equal, as in an antiferromagnet, and it counts as ferrimagnetic only because no symmetry relates their sites."]}, "run_times": {"this_property": ["r²SCAN+U relaxation in a fixed cell, 7 runs (44 atoms, 60 k-points, spin-polarised): from 2.0 min (2 steps) to 5.8 min (8 steps) on 16 vCPUs (Intel Xeon), summing to 32 min.", "r²SCAN+U single point with band energies, 3 runs (44 atoms, 60 k-points, bands at 52 k-points, spin-polarised): 2.0 to 3.0 min each on 16 vCPUs (Intel Xeon), summing to 7.4 min.", "Together these used 11 vCPU-hours."]}}